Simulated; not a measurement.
{"formula": "Ca2SiO4", "space_group": "P2_1/c", "property": "surface energy and band edges", "of": {"face": "(0 1 0)", "termination": "Ca, with O at 0.40 Å, O at 0.75 Å, Ca at 1.19 Å and O at 1.38 Å beneath it as cut"}, "method": {"name": "r²SCAN on a slab, with HSE06 for the band edges that are marked so", "program": "dft", "known_error": "In our tests on ten faces, ionisation energies were on average 0.4 eV off in HSE06 and 0.8 in r²SCAN, and up to 1.1 and 1.7 too low (MgO), and seven faces' affinities 0.3 and 0.4 eV off on average, and up to 0.9 and 1.2; the surface energy is untested."}, "notes": ["The band edges are the crystal's own, and leave out the face's states in the gap.", "The cut breaks 21.8 Ca–O (2.29 to 2.58 Å) bonds per nm², for the two new faces together.", "The slab is bare and stoichiometric. A learned potential (PET-OMat) chose its cut and starting positions, from which r²SCAN relaxed it, with its middle held. A reconstruction may have been missed.", "The remaining notes are on the crystal's structure and ground state.", "A crystal with this formula and space group has been made, but this one began from another, predicted structure, and needn't have the same arrangement of atoms.", "The gap in r²SCAN is typically 20 to 30% too narrow, by our tests."], "caution": "Some of these results are doubtful; see the notes after them.", "values": {"surface_energy_J_per_m2": 1.22, "ionisation_energy_eV": 5.07, "electron_affinity_eV": -0.39, "ionisation_energy_hse06_eV": 5.81, "electron_affinity_hse06_eV": -0.7, "gap_at_face_eV": 3.56, "filled_surface_states_above_valence_top_eV": 0.69, "empty_surface_states_below_conduction_bottom_eV": 1.21, "tensile_surface_stress_averaged_over_directions_N_per_m": -0.2, "outer_atoms_move_out_from_slab_middle_A": {"Ca": -0.3}}, "structure": {"cell": {"a": 5.721, "b": 8.221, "c": 9.109, "beta": 118.4}, "sites": [["Ca", "4e", 0.0832, 0.1573, 0.3729], ["Ca", "4e", 0.3524, 0.0124, 0.1357], ["Si", "4e", 0.2573, 0.694, 0.9625], ["O", "4e", 0.0152, 0.6802, 0.4344], ["O", "4e", 0.1691, 0.6037, 0.7863], ["O", "4e", 0.2877, 0.5611, 0.1034], ["O", "4e", 0.4759, 0.1936, 0.9771]], "relaxed_in": "r²SCAN", "starting_structure": "a calculated one from the Materials Project", "slab": {"atoms": 84, "thickness_A": 24.7, "surface_cell": {"a": 5.72, "b": 8.13, "gamma": 80.2}}}, "ground_state": {"method": "r²SCAN", "program": "dft", "energy_above_hull_meV_per_atom": 7, "magnetic_order": "none"}, "notes_on_the_results": {"notes": ["The lowest of the face's empty states lies only 0.82 eV under the vacuum level, and so may reach well outside the face.", "The remaining notes are on the crystal's structure and ground state.", "The crystal lies 7 meV per atom above another structure of this formula, a measured one (COD 9014595) in space group Pnma."]}, "run_times": {"this_property": ["The learned potential PET-OMat, first guess at the structure, which DFT may not use (28 atoms): 10 s on 4 vCPUs (AMD EPYC).", "The learned potential PET-OMat, screening and relaxations of candidate slabs, 3 runs (at most 128 atoms): from 2.6 min (1 face) to 18 min (13 faces) on 16 vCPUs (AMD EPYC), summing to 24 min.", "r²SCAN relaxation in a fixed cell, 6 runs (6 k-points, cell with vacuum): from 20 s (56 atoms, 6 steps) to 1.7 min (84 atoms, 5 steps) on 16 vCPUs, summing to 5.0 min.", "r²SCAN single point, 9 runs (cell with vacuum): from 13 s (56 atoms, 6 k-points) to 68 s (84 atoms, 12 k-points) on 16 vCPUs, summing to 5.0 min.", "r²SCAN single point, 3 runs (28 atoms): from 21 s (36 k-points) to 29 s (40 k-points) on 4 vCPUs (Intel Xeon), summing to 72 s.", "r²SCAN single point with band energies, 3 runs (84 atoms, cell with vacuum): from 1.8 min (8 k-points, bands at 22 k-points) to 3.0 min (12 k-points, bands at 22 k-points) on 16 vCPUs, summing to 7.7 min.", "r²SCAN single point with band energies, 2 runs (28 atoms, bands at 1 k-point): 12 s (16 k-points) and 15 s (24 k-points) on 4 vCPUs (Intel Xeon).", "HSE06 single point with band energies (28 atoms, 16 k-points, bands at 1 k-point): 16 s on 16 vCPUs (AMD EPYC).", "HSE06 single point, 3 runs (56 atoms, 6 k-points, cell with vacuum): 2.2 to 3.3 min each on 16 vCPUs (Intel Xeon), summing to 7.9 min.", "Together these used 13 vCPU-hours.", "These runs were for 3 cuts of its faces together."]}}